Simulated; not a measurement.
{"formula": "FeCoAl2", "space_group": "P4/mmm", "property": "altermagnetism and spin splitting", "method": {"name": "r²SCAN", "program": "dft", "known_error": "Its classing of a given order agreed with a second analysis for all 137 antiferromagnets in our tests, so it is as sure as the calculated order and structure."}, "notes": ["In the calculated order, spins are opposed in all of the Co–Co pairs at 2.78 Å and in all of the Fe–Fe pairs at 2.78 Å. The real crystal's pattern can be another.", "The remaining notes are on the crystal's structure and ground state.", "r²SCAN puts the magnetic metals Cr, Fe and Co too low in energy beside many of their compounds, so one that has been made can seem unstable, most of all where that element is among its competing phases.", "r²SCAN can give a metal moments that are too large, or that the real one lacks, and can choose the wrong order."], "values": {"is_altermagnet": false, "largest_spin_moment_within_a_sphere_μB": 2.1}, "structure": {"cell": {"a": 2.781, "c": 6.177}, "sites": [["Fe", "1a", 0, 0, 0], ["Co", "1b", 0, 0, 0.5], ["Al", "2h", 0.5, 0.5, 0.2642]], "relaxed_in": "r²SCAN", "starting_structure": "a calculated one from the Alexandria database"}, "ground_state": {"method": "r²SCAN", "program": "dft", "energy_above_hull_meV_per_atom": 15, "magnetic_order": "antiferromagnetic"}, "notes_on_the_results": {"notes": ["It isn't an altermagnet, since a translation takes one spin's atoms to the other's, which makes the two spins' bands the same at every k-point. None of the orders that were searched is one."]}}